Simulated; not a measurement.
{"series": "XPS lines: the passivants of one O vacancy (at O117, a vacancy of O) in a stack of amorphous Al₂O₃ on amorphous InGaZnO₄, by the passivant", "what_changes": "the passivant. The atom with the hole differs too, as each member says", "about": "These values are gathered from the members' own records, and the series may have further members that aren't given here. A pair of members is compared in the methods that have both. The methods disagree on it if two put it in opposite orders, each by more than any stated margin, and it's otherwise too close to tell if one is within that margin. Signs are counted likewise. A percentage is null where the mean size is within the margin. Agreement between methods doesn't show that they're right.", "quantities": [{"quantity": "the change that the defect makes in an atom's Ga 2p binding energy, in eV, with the defect in charge 0", "methods_and_checks": ["XPS binding energies by ΔSCF in VASP 6.6.1, with plane waves to 420 eV and PAW potentials, in the screened hybrid HSE06, the meta-GGA r²SCAN and the GGA PBEsol, each self-consistent. A binding energy is the total energy with one core electron taken from one atom, less the ground state's, with the atoms held. The valence electrons relax about the hole. The hole is spherical and has no spin, and the other core electrons are frozen, so there are no multiplets, spin–orbit splittings, satellites or widths. The structures were relaxed beforehand in our DFT code's HSE06. The runs have the one k-point (¼, ¼, ¼). The electron leaves the cell, and the hole's periodic images are removed by this study's own solution of Komsa and Pasquarello's model, with the layers' calculated optical permittivities. That leaves a lone hole at its nearest interface, with the thick layer on each side going on for ever, and with any layer of under 8.5 Å between them as it is. No layer has free carriers. The defect has the lowest form that a search found near its site, from starts that were built by rule or proposed by learned potentials. It's named as it was built, and its bonds show what it became. Only a few of the added and near atoms have a hole. Most near ones were picked for a bond to an added atom or for the largest change of their potential in our DFT code, so they aren't typical. Each charge has the spin that a search for lower electronic states found in our DFT code, and keeps it with the hole. Of the charges that stayed at the defect, those given are up to three that HSE06 has lowest as the Fermi level crosses the upper half of the gap of amorphous InGaZnO₄, with the one at its top, and the neutral one of a bare O vacancy. None under −4 was tried, and those over +4 only for some impurities and added protons. The defect's own images are removed by that model too, with static permittivities, and its cell is lined up with the clean stack at the far atoms. Each binding energy is calculated as a difference from the same line in a gas. A shift uses no measured value. The valence edge of amorphous InGaZnO₄ is its bulk's, at the layer's middle in the clean stack, in each functional's own bands, and a crystal's includes spin–orbit coupling. Its distance from this cell's last filled level is our DFT code's, with r²SCAN's for PBEsol. A measurement from the Fermi level is higher by that level's height over the edge. Against measurements, this study's HSE06 values (r²SCAN's at metals) were off on average by 0.32 eV (28.4%) in 55 shifts of atoms at interfaces or defects (with the right sign in 50 of the 51 of 0.3 eV or more), 0.33 eV (12.1%) in 16 shifts between layers (with the right sign in 16 of the 16 of 0.3 eV or more) and 0.42 eV (42% of a typical shift of 1 eV) in 38 lines counted from another element's or from a metal's Fermi level. Our marks are 25% with nine right signs in ten for each of the first two groups, and 0.5 eV for the third. By those, the first misses. Without GeO₂'s values, whose miss led us to change Ge's PAW file, the first group was 0.29 eV (26.6%) off, and the first misses. 49 more measured values have no calculated one. A measured peak's assignment to a bonding is itself often inferred, and some were measured on another shell, as Ga's and Ge's 3d. Of the shifts in the first two groups, Ga's 6 were 0.39 eV (55%) off, too small. As a test of the frozen core, HSE06's shifts between gas molecules were set against all-electron ΔSCF in PySCF: Ga 2p was, on average over 2 shifts, 0.08 eV (5%) too large. Each value is one atom's, in one small model, and atoms of one bonding differ by a few tenths of an eV in a glass. The core is frozen but for the hole."], "members": [{"member": "a vacancy of O, with 2 N in place of 2 O beside it (built at O117, O106 and O204), 0.6 Å into the amorphous InGaZnO₄ from interface 1: Ga8, bonded to the added N, with bonds to two O and one N", "note": "With the defect in charge 0, 7 bonds beyond the defect's own atoms have formed or broken, so the changes include a rearrangement of the stack."}, {"member": "a vacancy of O, with S (built at O117), 1.6 Å into the amorphous InGaZnO₄ from interface 1: Ga8, bonded to the added S, with bonds to three O and one S", "HSE06": 0.39, "r²SCAN": 0.39, "PBEsol": 0.37}]}, {"quantity": "the change that the defect makes in an atom's O 1s binding energy, in eV, with the defect in charge 0", "methods_and_checks": ["XPS binding energies by ΔSCF in VASP 6.6.1, with plane waves to 420 eV and PAW potentials, in the screened hybrid HSE06, the meta-GGA r²SCAN and the GGA PBEsol, each self-consistent. A binding energy is the total energy with one core electron taken from one atom, less the ground state's, with the atoms held. The valence electrons relax about the hole. The hole is spherical and has no spin, and the other core electrons are frozen, so there are no multiplets, spin–orbit splittings, satellites or widths. The structures were relaxed beforehand in our DFT code's HSE06. The runs have the one k-point (¼, ¼, ¼). The electron leaves the cell, and the hole's periodic images are removed by this study's own solution of Komsa and Pasquarello's model, with the layers' calculated optical permittivities. That leaves a lone hole at its nearest interface, with the thick layer on each side going on for ever, and with any layer of under 8.5 Å between them as it is. No layer has free carriers. The defect has the lowest form that a search found near its site, from starts that were built by rule or proposed by learned potentials. It's named as it was built, and its bonds show what it became. Only a few of the added and near atoms have a hole. Most near ones were picked for a bond to an added atom or for the largest change of their potential in our DFT code, so they aren't typical. Each charge has the spin that a search for lower electronic states found in our DFT code, and keeps it with the hole. Of the charges that stayed at the defect, those given are up to three that HSE06 has lowest as the Fermi level crosses the upper half of the gap of amorphous InGaZnO₄, with the one at its top, and the neutral one of a bare O vacancy. None under −4 was tried, and those over +4 only for some impurities and added protons. The defect's own images are removed by that model too, with static permittivities, and its cell is lined up with the clean stack at the far atoms. Each binding energy is calculated as a difference from the same line in a gas, and put on an absolute scale by the measured O 1s at 539.9 eV in H₂O (as given in Huang, J. Chem. Theory Comput., 20, 7990, 2024). A shift uses no measured value. The valence edge of amorphous InGaZnO₄ is its bulk's, at the layer's middle in the clean stack, in each functional's own bands, and a crystal's includes spin–orbit coupling. Its distance from this cell's last filled level is our DFT code's, with r²SCAN's for PBEsol. A measurement from the Fermi level is higher by that level's height over the edge. Against measurements, this study's HSE06 values (r²SCAN's at metals) were off on average by 0.32 eV (28.4%) in 55 shifts of atoms at interfaces or defects (with the right sign in 50 of the 51 of 0.3 eV or more), 0.33 eV (12.1%) in 16 shifts between layers (with the right sign in 16 of the 16 of 0.3 eV or more) and 0.42 eV (42% of a typical shift of 1 eV) in 38 lines counted from another element's or from a metal's Fermi level. Our marks are 25% with nine right signs in ten for each of the first two groups, and 0.5 eV for the third. By those, the first misses. Without GeO₂'s values, whose miss led us to change Ge's PAW file, the first group was 0.29 eV (26.6%) off, and the first misses. 49 more measured values have no calculated one. A measured peak's assignment to a bonding is itself often inferred, and some were measured on another shell, as Ga's and Ge's 3d. Of the shifts in the first two groups, O's 12 were 0.50 eV (32.1%) off. As a test of the frozen core, HSE06's shifts between gas molecules were set against all-electron ΔSCF in PySCF: O 1s was, on average over 15 shifts, 0.02 eV (1%) off. Each value is one atom's, in one small model, and atoms of one bonding differ by a few tenths of an eV in a glass. The core is frozen but for the hole."], "members": [{"member": "a vacancy of O, with 2 N in place of 2 O beside it (built at O117, O106 and O204), 0.6 Å into the amorphous InGaZnO₄ from interface 1: O61, 4.3 Å from the defect's centre, with bonds to three Al", "note": "With the defect in charge 0, 7 bonds beyond the defect's own atoms have formed or broken, so the changes include a rearrangement of the stack.", "HSE06": 0.06, "r²SCAN": 0.06, "PBEsol": 0.05}, {"member": "a vacancy of O, with S (built at O117), 1.6 Å into the amorphous InGaZnO₄ from interface 1: O130, 3.1 Å from the defect's centre, with bonds to two In and one Al", "HSE06": 0.28, "r²SCAN": 0.28, "PBEsol": 0.26}], "agreement": {"margin": 0.1, "all methods": {"on_each_member's_sign": {"agree": 1, "disagree": 0, "too_close_to_tell": 1}, "on_each_pair's_order": {"agree": 1, "disagree": 0}}, "r²SCAN against HSE06": {"on_each_member's_sign": {"agree": 1, "disagree": 0, "too_close_to_tell": 1}, "on_each_pair's_order": {"agree": 1, "disagree": 0}, "mean_difference": 0.0, "mean_absolute_difference_as_percent_of_the_mean_size": 0.0, "mean_absolute_difference_in_changes_between_members_as_percent_of_their_mean_size": 0.0}, "PBEsol against HSE06": {"on_each_member's_sign": {"agree": 1, "disagree": 0, "too_close_to_tell": 1}, "on_each_pair's_order": {"agree": 1, "disagree": 0}, "mean_difference": -0.015, "mean_absolute_difference_as_percent_of_the_mean_size": 8.8, "mean_absolute_difference_in_changes_between_members_as_percent_of_their_mean_size": 4.5}}}]}